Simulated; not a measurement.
{"formula": "PtSc6Se3S2", "space_group": "C2/m", "property": "electric field gradients and quadrupole couplings", "method": {"name": "r²SCAN", "program": "dft", "known_error": "In our tests on 74 crystals, 83 quadrupole couplings of various elements lay typically 10% from the measured ones, and within 25% four times in five, though small ones can be far off."}, "notes": ["The gradients are for atoms at rest. Vzz is the tensor's principal value of largest size. A coupling is the size of eQVzz/h, for the isotope's tabulated quadrupole moment Q (Stone, IAEA, INDC(NDS)-0833, 2021). A site's number counts its element's sites in the structure's order.", "Spin–orbit coupling is left out, which can move the gradients at and beside Pt. In our tests it moved some heavy elements' by next to nothing, and Bi's in Bi₂Se₃ by over half."], "caution": "Some of these results are doubtful; see the notes after them.", "values": {"sites": {"Pt": {"Vzz_1e21_V_per_m2": null}, "Sc1": {"Vzz_1e21_V_per_m2": -3.12, "asymmetry": 0.2, "Vzz_axis": "along its bonds to Pt and Se", "isotope": "45Sc", "quadrupole_coupling_size_MHz": 16.6, "highest_NQR_line_MHz": 3.54}, "Sc2": {"Vzz_1e21_V_per_m2": 0.39, "asymmetry": 0.66, "Vzz_axis": "along its bonds to S and Se", "isotope": "45Sc", "quadrupole_coupling_size_MHz": 2.1, "highest_NQR_line_MHz": 0.428}, "Sc3": {"Vzz_1e21_V_per_m2": 2.23, "asymmetry": 0.21, "Vzz_axis": "along its bonds to S and Se", "isotope": "45Sc", "quadrupole_coupling_size_MHz": 11.9, "highest_NQR_line_MHz": 2.53}, "Se1": {"Vzz_1e21_V_per_m2": 3.1, "asymmetry": 0.04}, "Se2": {"Vzz_1e21_V_per_m2": 2.2, "asymmetry": 0.18}, "S": {"Vzz_1e21_V_per_m2": -0.26, "asymmetry": 0.05, "isotope": "33S", "quadrupole_coupling_size_MHz": 0.44, "highest_NQR_line_MHz": 0.22}}}, "structure": {"cell": {"a": 16.715, "b": 3.753, "c": 7.722, "beta": 103.52}, "sites": [["Pt", "2a", 0, 0, 0], ["Sc", "4i", 0.1637, 0, 0.0963], ["Sc", "4i", 0.1716, 0, 0.5718], ["Sc", "4i", 0.4969, 0, 0.7618], ["Se", "2c", 0, 0, 0.5], ["Se", "4i", 0.3309, 0, 0.169], ["S", "4i", 0.3316, 0, 0.6627]], "relaxed_in": "r²SCAN", "starting_structure": "a calculated one from the Alexandria database"}, "ground_state": {"method": "r²SCAN", "program": "dft", "energy_above_hull_meV_per_atom": 57, "magnetic_order": "none"}, "notes_on_the_results": {"notes": ["In 10²¹ V/m², Vzz comes out as −20.4 (asymmetry 0.73) at Pt. That isn't given as a value, since it's what is left of large parts that cancel, on which our codes have disagreed.", "At Sc2, a coarser mesh of k-points changes the gradient by 7%.", "At Se1, Se2 and S, a coarser mesh of k-points may change the gradient by up to a quarter, or by 0.04 × 10²¹ V/m² where it is small."]}, "run_times": {"this_property": ["r²SCAN single point with electric field gradients, 2 runs (12 atoms): 15 s (450 k-points) and 28 s (972 k-points) on 16 vCPUs (AMD EPYC)."]}}